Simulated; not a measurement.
{"formula": "Ag3SbS3", "space_group": "P2_1/c", "property": "Seebeck coefficient against doping and temperature", "of": {"carriers": "holes"}, "method": {"name": "Boltzmann equation at a constant relaxation time, on r²SCAN's bands with spin–orbit coupling", "program": "The DFT code and BoltzTraP2 26.3.1", "known_error": "In our only tests with gaps over 1 eV in r²SCAN, on three oxides and TiCoSb, whose gaps reach 2.2 eV, it fell short of all 14 measured coefficients, typically by a third. Our checks add no k-points between the lines that a note describes, so a value can occasionally be off by several times what they show, above all where many bands cross near an edge, as in a supercell."}, "notes": ["Each mass is that of one parabolic band with as many holes and the same conductivity or Seebeck coefficient.", "The values without an axis are for grains of all orientations side by side. In so low a symmetry the axes are the conductivity's principal ones, which are found anew at each doping and temperature.", "While one sign of carrier conducts, the coefficient depends on how the relaxation time changes with energy, and not on its length. The second set of values has scattering in proportion to the density of states, which in doped crystals missed measurements by more, nearly always falling short, and sometimes had the wrong sign.", "The highest power factor is sought among the dopings of 10¹⁷ to 10²¹ per cm³ that give the coefficient the carriers' own sign, and leave the Fermi level within 0.5 eV of the gap.", "Doping only moves the Fermi level in the static crystal's bands, which is crude at 10²¹ per cm³. Phonon drag and polarons are left out, and whether the crystal can be so doped or so heated isn't calculated.", "The remaining notes are on the crystal's structure and ground state.", "r²SCAN puts Cu's and Ag's filled d levels too high, so such a compound's gap is typically 0.6 to 1.1 eV too narrow, and can close."], "values": {"net_doping_per_cm3": [1e+18, 1e+19, 1e+20, 1e+21], "seebeck_coefficient_microvolt_per_K": {"300 K": [644, 447, 254, 82], "600 K": [722, 523, 326, 135], "900 K": [761, 564, 366, 171]}, "seebeck_coefficient_with_scattering_by_density_of_states_microvolt_per_K": {"300 K": [552, 355, 174, 42], "600 K": [662, 464, 269, 92], "900 K": [717, 520, 323, 136]}, "seebeck_coefficient_by_axis_microvolt_per_K": {"best conducting": {"300 K": [644, 446, 252, 71], "600 K": [715, 517, 319, 128], "900 K": [756, 558, 360, 166]}, "second": {"300 K": [634, 437, 249, 88], "600 K": [719, 521, 324, 132], "900 K": [777, 579, 381, 187]}, "third": {"300 K": [657, 460, 267, 96], "600 K": [735, 537, 339, 148], "900 K": [754, 556, 358, 161]}}, "conductivity_over_relaxation_time_1e18_per_ohm_m_s": {"300 K": [0.02, 0.19, 1.9, 14], "600 K": [0.013, 0.13, 1.3, 11], "900 K": [0.0099, 0.099, 0.97, 8.4]}, "conductivity_over_relaxation_time_by_axis_1e18_per_ohm_m_s": {"best conducting": {"300 K": [0.028, 0.28, 2.7, 20], "600 K": [0.019, 0.18, 1.8, 14], "900 K": [0.013, 0.13, 1.3, 11]}, "second": {"300 K": [0.017, 0.17, 1.6, 12], "600 K": [0.011, 0.11, 1.1, 9.0], "900 K": [0.0082, 0.082, 0.81, 7.3]}, "third": {"300 K": [0.014, 0.14, 1.3, 11], "600 K": [0.01, 0.1, 1.0, 8.9], "900 K": [0.0082, 0.082, 0.8, 6.8]}}, "undoped_seebeck_coefficient_microvolt_per_K": {"900 K": -484}, "undoped_seebeck_coefficient_with_scattering_by_density_of_states_microvolt_per_K": {"900 K": -748}, "undoped_seebeck_coefficient_by_axis_microvolt_per_K": {"best conducting": {"900 K": -402}, "second": {"900 K": -622}, "third": {"900 K": -422}}, "undoped_conductivity_over_relaxation_time_1e18_per_ohm_m_s": {"900 K": 0.00032}, "undoped_conductivity_over_relaxation_time_by_axis_1e18_per_ohm_m_s": {"best conducting": {"900 K": 0.00035}, "second": {"900 K": 0.00033}, "third": {"900 K": 0.00027}}, "undoped_carriers_of_each_sign_per_cm3": {"900 K": 9000000000000000.0}, "fermi_level_below_the_valence_band_top_eV": {"300 K": [-0.12, -0.06, 0.0, 0.09], "600 K": [-0.32, -0.2, -0.08, 0.06], "900 K": [-0.54, -0.36, -0.18, 0.02]}, "conductivity_mass_in_electron_masses": {"300 K": [1.4, 1.4, 1.5, 2.0], "600 K": [2.1, 2.1, 2.2, 2.6], "900 K": [2.8, 2.8, 2.9, 3.3]}, "seebeck_mass_in_electron_masses": {"300 K": [3.2, 3.2, 3.3, 2.9], "600 K": [2.9, 2.9, 2.9, 2.6], "900 K": [2.7, 2.7, 2.6, 2.5]}, "highest_power_factor_over_relaxation_time_1e10_W_per_m_K2_s": {"300 K": 15, "600 K": 22, "900 K": 25}, "doping_at_that_power_factor_per_cm3": {"300 K": 3e+20, "600 K": 5e+20, "900 K": 8e+20}, "seebeck_coefficient_at_that_power_factor_microvolt_per_K": {"300 K": 168, "600 K": 184, "900 K": 190}, "gap_of_these_bands_eV": 1.72}, "structure": {"cell": {"a": 6.91, "b": 16.024, "c": 6.275, "beta": 116.4}, "sites": [["Ag", "4e", 0.0161, 0.2428, 0.3038], ["Ag", "4e", 0.0959, 0.5999, 0.5344], ["Ag", "4e", 0.424, 0.1888, 0.202], ["Sb", "4e", 0.3018, 0.0527, 0.6727], ["S", "4e", 0.0367, 0.6359, 0.9487], ["S", "4e", 0.2752, 0.0556, 0.2651], ["S", "4e", 0.4517, 0.6689, 0.6355]], "relaxed_in": "r²SCAN", "starting_structure": "a measured one from the Crystallography Open Database"}, "ground_state": {"method": "r²SCAN", "program": "dft", "energy_above_hull_meV_per_atom": 0, "magnetic_order": "none"}, "notes_on_the_results": {"notes": ["The bands have a gap of 1.72 eV, against a gap of 1.73 eV without spin–orbit coupling.", "The sums count the calculated bands' states within 1.2 eV of the band edges, with BoltzTraP2's limit on the Fermi function's argument (fd._FD_XMAX) set to 60. For the second set, our script finds the mean squared velocity at each energy in bins of 0.005 meV, on up to eight randomly shifted k-meshes.", "BoltzTraP2 interpolated the bands from 1,422 k-points that symmetry leaves distinct, and misses further points near the edges by about 1 meV. The crystal's lattice planes lie up to 16.0 Å apart, so each k-point near a band edge was put on a line of 16 across the zone, at right angles to those planes. As a check, the sums were repeated with lines of half as many, and with a Fourier series that is smoother from one line to the next, each time with other random shifts. That changes the given tables of Seebeck coefficients and conductivities by 5% or less, with a coefficient's size taken as at least 86 μV/K and at most 500.", "The undoped values hang on the gap, and the coefficient above all on the assumption that electrons and holes have the same relaxation time. At 900 K they hold only for a perfect crystal, since a real one's defects can outnumber so few carriers. At 300 and 600 K so few carriers cross the gap that they aren't given."]}, "run_times": {"this_property": ["r²SCAN+SOC single point with band energies, 6 runs (28 atoms, 16 k-points): from 2.2 min (bands at 30 k-points) to 5.3 min (bands at 91 k-points) on 16 vCPUs (Intel Xeon), summing to 19 min.", "r²SCAN+SOC single point with band energies, 10 runs (28 atoms, 16 k-points): from 3.3 min (bands at 102 k-points) to 7.3 min (bands at 103 k-points) on 16 vCPUs (Intel Xeon), summing to 57 min.", "BoltzTraP2, band interpolation and Boltzmann transport, 3 runs (28 atoms, 24 bands): from 18 s (732 irreducible k-points) to 52 s (1,422 irreducible k-points) on 4 vCPUs (AMD EPYC), summing to 1.9 min.", "Together these used 20 vCPU-hours."]}}